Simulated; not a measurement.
{"reaction": "Co(acac)(cod) + H2 → CoH(cod) + Hacac", "what": "Exchange of acac in (acetylacetonato)(1,5-cyclooctadiene)cobalt with H2, in the gas", "ligands": {"acac": "acetylacetonato", "cod": "1,5-cyclooctadiene"}, "about": "Each species is calculated as one uncharged molecule in vacuum, in its lowest form found, whatever its form in a real solid, liquid or vapour. Molecules are chosen to fill series, and some have never been made.", "series": ["Exchange of acac in M(acac)(cod) with H2, in the gas", "Exchange of X in Co(cod)X with H2, in the gas"], "method": {"program": "The DFT code, in Gaussian basis sets, with all electrons and scalar relativity (X2C).", "structures": "Shapes, conformers and spins were searched with the learned potential OrbMol-v2. The lowest few of each spin were then relaxed in PBE0-D3(BJ), which also gave the harmonic vibrations. That used x2c-TZVPPall on C and H, and the energies' basis on other atoms.", "energies": "Single points on those structures, each with a search for lower electronic states, in x2c-TZVPPall (quadruple zeta from K on) with added diffuse functions, and with no counterpoise correction. Open shells are unrestricted, and so is a singlet where that lowers it. Each species has the spin that is lowest in ωB97M-V, which is the main method. ωB97M(2) is a double hybrid. Its second-order term can fail badly for a partly filled d shell, above all in the first row.", "thermal_terms": "An ideal gas at 1 bar, of rigid rotors with PBE0-D3(BJ)'s unscaled harmonic vibrations. The entropy of modes under about 100 cm⁻¹ is damped by Grimme's formula. Only one conformer counts, so entropies and free energies of floppy molecules are rough. All the methods share these terms, and the spin–orbit shift.", "charges_and_bond_orders": "Intrinsic charges and spin populations come from the DFT code's own form of intrinsic atomic orbitals, and bond orders are Wiberg–Mayer indices in similar orbitals.", "spin_orbit_coupling": "Only degenerate radicals' first-order lowering is counted, from their PBE0 orbitals, or for a free atom from the DFT code's built-in PBE atom."}, "check_against_measurements": "This reaction counts as unchecked, as the check had too few cases like it. On 30 measured exchange enthalpies (nearly all the mean, per ligand, of replacing all of a centre's halides, methyls or hydrides with HF or water), ωB97M-V is off by a mean of 5 kJ/mol (11%), and passes the marks that were set beforehand.", "check_of_the_search": "Of 139 random reactions that were searched again, with 2.5 times the effort and other random starts, 0 of 263 species and 2 of 32 saddles came out over 4 kJ/mol lower. The largest fall in a barrier was 41 kJ/mol (13%). The reaction enthalpies moved by a mean of 0.1 kJ/mol (0.04%). That leaves out 1 whose repeat hadn't ended.", "doubts": ["Some of these results are doubtful; see the notes after them."], "products_less_reactants": {"enthalpy_at_298_K_kJ_per_mol": {"ωB97M-V": 179.7, "PBE0-D3(BJ)": 172.4, "r²SCAN-D4": 193.9, "ωB97M(2)": 194.8}, "agreement": "The 4 values agree on its sign. They span 22 kJ/mol, or 12% of ωB97M-V's.", "its_parts_kJ_per_mol": {"ωB97M-V electronic energy": 172.7, "spin–orbit shift": 0.0, "PBE0-D3(BJ) zero-point energy": 13.7, "heating to 298 K": -6.6}, "PBE0-D3(BJ)_entropy_at_298_K_J_per_mol_K": 83, "ωB97M-V_Gibbs_energy_at_1_bar_kJ_per_mol": {"298 K": 155, "500 K": 137, "700 K": 119}, "D3(BJ)_dispersion's_part_of_PBE0's_value_kJ_per_mol": 14.1}, "barrier": {"path": "One step, in the reactant's spin, in which one molecule of the co-reactant binds to the centre, and passes a hydrogen to the leaving ligand's donor atom. No other mechanism was searched, and one may be faster. Oxidative addition followed by reductive elimination, a common path on a centre with d electrons to spare, wasn't searched.", "search": "It's the lowest found in 24 tries with the learned potential OrbMol-v2, refined in PBE0-D3(BJ). It was followed downhill to both sides in PBE0-D3(BJ) too. ", "check_against_measurements": "This kind of step is unchecked, as the check had no such case. A check on 9 measured activation energies (of β-hydride elimination from alkyls of B, Al and Ga, and of the decay of SiH4, Si2H6 and GeH4) missed its marks, as only 5 gave a saddle in PBE0. With ωB97M-V added for such saddles, 9 of the same cases give one, and ωB97M-V is off by a mean of 10 kJ/mol (6.3%), and most on Si2H6, whose saddle lies under its products. Its changes between like molecules are 83% off, and too few are clear for a verdict.", "notes": ["In enthalpy the saddle lies below the separate products, so parting those takes more than this barrier."], "from_the_separate_reactants_to_the_saddle_without_tunnelling": {"enthalpy_at_298_K_kJ_per_mol": {"ωB97M-V": 112.5, "PBE0-D3(BJ)": 95.6, "r²SCAN-D4": 97.6, "ωB97M(2)": 107.7}, "agreement": "The 4 values agree on its sign. They span 17 kJ/mol, or 15% of ωB97M-V's.", "its_parts_kJ_per_mol": {"ωB97M-V electronic energy": 110.4, "spin–orbit shift": 0.0, "PBE0-D3(BJ) zero-point energy": 9.4, "heating to 298 K": -7.3}, "PBE0-D3(BJ)_entropy_at_298_K_J_per_mol_K": -119, "ωB97M-V_Gibbs_energy_at_1_bar_kJ_per_mol": {"298 K": 148, "500 K": 173, "700 K": 200}, "D3(BJ)_dispersion's_part_of_PBE0's_value_kJ_per_mol": -3.1}, "saddle_in_PBE0-D3(BJ)": {"imaginary_wavenumber_cm⁻¹": 341, "breaking": [{"bond": "H–H", "length_Å": 1.122, "order": 0.36}, {"bond": "Co–O", "length_Å": 3.15, "order": 0.04}], "forming": [{"bond": "O–H", "length_Å": 1.133, "order": 0.46}, {"bond": "Co–H", "length_Å": 1.649, "order": 0.26}], "moving_hydrogen's_intrinsic_charge_e": 0.26, "centre's_intrinsic_charge_e": 0.97, "atoms_Å": "Co 0.000 0.000 0.000; C -3.773 -0.048 3.656; C -2.895 0.134 2.456; O -1.731 -0.382 2.604; C -3.400 0.825 1.364; C -2.733 1.337 0.228; C -3.540 2.164 -0.736; O -1.519 1.217 -0.045; H -4.750 0.414 3.535; H -3.891 -1.115 3.854; H -3.274 0.383 4.526; H -4.439 1.108 1.449; H -3.496 1.696 -1.721; H -4.580 2.275 -0.437; H -3.080 3.149 -0.829; C 2.637 -1.381 0.102; C 2.426 -0.766 1.497; C 1.524 0.435 1.511; C 1.537 1.452 0.603; C 2.519 1.580 -0.534; C 1.984 1.001 -1.850; C 1.154 -0.246 -1.669; C 1.425 -1.291 -0.795; H 3.489 -0.913 -0.394; H 2.908 -2.432 0.226; H 3.397 -0.516 1.941; H 1.974 -1.518 2.146; H 0.926 0.565 2.407; H 0.925 2.323 0.816; H 2.757 2.636 -0.680; H 3.458 1.098 -0.259; H 2.816 0.818 -2.543; H 1.354 1.753 -2.332; H 0.473 -0.462 -2.490; H 0.912 -2.227 -0.984; H -0.498 -1.247 0.958; H -1.119 -0.675 1.696"}}, "rates": {"method": "Transition-state theory for this one path, with no tunnelling or recrossing, for a free precursor molecule in 100 Pa of the co-reactant. It's capped where the step or its reverse would outrun the collisions of hard spheres 5 Å across. Oxidative addition followed by reductive elimination, a common path on a centre with d electrons to spare, wasn't searched. It's the forward rate alone, in the high-pressure limit, so a small molecule at a reactor's pressure can be far slower, and a surface far faster. The rates aren't checked against measurements, and an error of 10 kJ/mol changes one 8-fold at 300 °C. The methods share their entropies, whose error can be tenfold too, and isn't in the spread.", "200 °C": {"log10_of_the_rate_per_s": {"ωB97M-V": -8.8, "PBE0-D3(BJ)": -7.9, "r²SCAN-D4": -10.2, "ωB97M(2)": -10.3}, "spread_across_methods_in_powers_of_ten": 2.5, "in_ωB97M-V": {"set_by": "the saddle", "ΔH_kJ_per_mol": 110, "log10_of_the_prefactor_of_exp(−ΔH/RT)_per_s": 3.3}}, "300 °C": {"log10_of_the_rate_per_s": {"ωB97M-V": -6.6, "PBE0-D3(BJ)": -5.1, "r²SCAN-D4": -6.5, "ωB97M(2)": -6.6}, "spread_across_methods_in_powers_of_ten": 1.5, "in_ωB97M-V": {"set_by": "the saddle", "ΔH_kJ_per_mol": 109, "log10_of_the_prefactor_of_exp(−ΔH/RT)_per_s": 3.3}}, "400 °C": {"log10_of_the_rate_per_s": {"ωB97M-V": -5.1, "PBE0-D3(BJ)": -3.8, "r²SCAN-D4": -3.9, "ωB97M(2)": -4.7}, "spread_across_methods_in_powers_of_ten": 1.3, "in_ωB97M-V": {"set_by": "the saddle", "ΔH_kJ_per_mol": 108, "log10_of_the_prefactor_of_exp(−ΔH/RT)_per_s": 3.3}}}, "species": [{"species": "Co(acac)(cod)", "name": "(acetylacetonato)(1,5-cyclooctadiene)cobalt", "formula": "C13H19CoO2", "spin": "triplet", "⟨S²⟩_in_ωB97M-V": 2.059, "spins_tried": ["singlet", "triplet"], "electronic_energies_of_other_low_spins_over_this_one_kJ_per_mol": {"singlet": {"ωB97M-V": 9.7, "PBE0-D3(BJ)": 16.1, "r²SCAN-D4": -14.5, "ωB97M(2)": -101.7}}, "starts_relaxed": {"by the learned potential": 98, "by DFT, until clearly higher": 3}, "in_PBE0-D3(BJ)": {"bonds_to_the_centre": [{"ligand": "acac", "count": 1, "binds": "by 2 of its 2 possible donor atoms", "distances_Å": {"Co–O": [1.951, 1.996]}, "sum_of_those_bonds'_orders": 0.49, "ligand's_intrinsic_charge_e": -0.71}, {"ligand": "cod", "count": 1, "binds": "by 4 of its 4 possible donor atoms", "distances_Å": {"Co–C": [2.037, 2.068, 2.205, 2.216]}, "sum_of_those_bonds'_orders": 1.28, "ligand's_intrinsic_charge_e": -0.33}], "angles_degrees": {"O–Co–O": [95], "O–Co–cod": [120, 139]}, "centre's_charge_e": {"intrinsic": 1.05, "Bader": 0.95}, "centre's_intrinsic_spin_population": 2.07, "dipole_moment_D": 0.44, "highest_filled_level_eV": -5.17, "orbital_gap_eV": 4.33, "zero_point_energy_kJ_per_mol": 773.7, "entropy_at_298_K_J_per_mol_K": 561, "strongest_harmonic_infrared_bands_[cm⁻¹,km/mol]": [[1451, 170], [1513, 158], [1567, 355], [1649, 613], [3017, 103]], "atoms_Å": "Co 0.000 0.000 0.000; C -0.385 2.909 -3.085; C -0.637 2.140 -1.817; O 0.148 1.176 -1.606; C -1.703 2.542 -0.996; C -2.099 1.935 0.201; C -3.296 2.479 0.927; O -1.534 0.944 0.750; H -0.460 2.228 -3.935; H 0.637 3.293 -3.072; H -1.080 3.735 -3.222; H -2.284 3.389 -1.330; H -2.999 2.772 1.936; H -4.040 1.687 1.030; H -3.743 3.331 0.420; C 2.949 0.034 -0.198; C 2.566 -1.384 -0.648; C 1.078 -1.551 -0.843; C 0.189 -2.025 0.115; C 0.543 -2.381 1.537; C 1.535 -1.408 2.195; C 1.323 0.023 1.777; C 1.967 0.651 0.755; H 3.957 0.034 0.235; H 2.992 0.679 -1.078; H 2.934 -2.126 0.061; H 3.074 -1.597 -1.591; H 0.741 -1.573 -1.875; H -0.750 -2.444 -0.241; H -0.383 -2.387 2.118; H 0.939 -3.403 1.595; H 1.430 -1.478 3.279; H 2.560 -1.704 1.974; H 0.724 0.639 2.443; H 1.856 1.729 0.683"}}, {"species": "H2", "name": "hydrogen", "formula": "H2", "smiles": "[H][H]", "spin": "singlet"}, {"species": "CoH(cod)", "name": "(1,5-cyclooctadiene)hydridocobalt", "formula": "C8H13Co", "spin": "triplet", "⟨S²⟩_in_ωB97M-V": 2.051, "spins_tried": ["singlet", "triplet"], "electronic_energies_of_other_low_spins_over_this_one_kJ_per_mol": {"broken-symmetry singlet (a mixture of spins, with ⟨S²⟩ = 0.72 in ωB97M-V)": {"ωB97M-V": 51.2, "PBE0-D3(BJ)": 50.2, "r²SCAN-D4": 33.2, "ωB97M(2)": -8.4}}, "starts_relaxed": {"by the learned potential": 82, "by DFT, until clearly higher": 3}, "in_PBE0-D3(BJ)": {"bonds_to_the_centre": [{"ligand": "H", "count": 1, "distances_Å": {"Co–H": 1.599}, "bond_order": 0.67, "relaxed_force_constant_N_per_m": 161, "ligand's_intrinsic_charge_e": -0.51}, {"ligand": "cod", "count": 1, "binds": "by 4 of its 4 possible donor atoms", "distances_Å": {"Co–C": [2.066, 2.103, 2.269, 2.3]}, "sum_of_those_bonds'_orders": 1.08, "ligand's_intrinsic_charge_e": -0.22}], "angles_degrees": {"H–Co–cod": [150]}, "centre's_charge_e": {"intrinsic": 0.73, "Bader": 0.63}, "centre's_intrinsic_spin_population": 2.15, "dipole_moment_D": 4.37, "highest_filled_level_eV": -5.47, "orbital_gap_eV": 4.13, "zero_point_energy_kJ_per_mol": 490.8, "entropy_at_298_K_J_per_mol_K": 407, "strongest_harmonic_infrared_bands_[cm⁻¹,km/mol]": [[357, 47], [443, 89], [1680, 342], [3025, 61], [3073, 70]], "atoms_Å": "Co 0.000 0.000 0.000; H -1.085 -1.166 0.135; C 2.878 0.304 -0.160; C 2.734 0.400 1.370; C 1.366 0.009 1.851; C 0.332 0.852 2.076; C 0.323 2.334 1.839; C 1.052 2.773 0.556; C 0.852 1.826 -0.601; C 1.675 0.768 -0.933; H 3.771 0.859 -0.475; H 3.068 -0.738 -0.433; H 2.977 1.404 1.713; H 3.472 -0.263 1.827; H 1.224 -1.033 2.122; H -0.556 0.436 2.542; H -0.720 2.654 1.778; H 0.745 2.863 2.702; H 2.117 2.902 0.749; H 0.681 3.760 0.272; H 0.161 2.162 -1.372; H 1.603 0.380 -1.948"}}, {"species": "Hacac", "name": "acetylacetone (enol)", "formula": "C5H8O2", "smiles": "CC(=O)/C=C(/C)O", "spin": "singlet"}], "notes_on_the_results": {"doubts": ["The methods disagree on the spin of Co(acac)(cod): the singlet is lower in r²SCAN-D4 and ωB97M(2). Every value is for the triplet.", "The methods disagree on the spin of CoH(cod): the broken-symmetry singlet (a mixture of spins, with ⟨S²⟩ = 0.72 in ωB97M-V) is lower in ωB97M(2). Every value is for the triplet."]}, "run_times": ["search over shapes, conformers and spins, with the learned potential OrbMol-v2, 4 runs (2 to 35 atoms): 10 to 680 s each on 4 vCPUs (AMD EPYC).", "PBE0-D3(BJ) relaxations and vibrations, in the DFT code (35 atoms): 2,322 s on 16 vCPUs (AMD EPYC).", "single points in four functionals, with PBE0's charges and bond orders, in the DFT code, 3 runs (35 to 37 atoms): 498 to 571 s each on 16 vCPUs (AMD EPYC).", "PBE0-D3(BJ) relaxations and vibrations, in the DFT code, 2 runs (2 to 15 atoms): 3 to 47 s each on 4 vCPUs (AMD EPYC).", "single points in four functionals, with PBE0's charges and bond orders, in the DFT code, 2 runs (2 to 15 atoms): 10 to 66 s each on 4 vCPUs (AMD EPYC).", "PBE0-D3(BJ) relaxations and vibrations, in the DFT code (22 atoms): 735 s on 8 vCPUs (AMD EPYC).", "single points in four functionals, with PBE0's charges and bond orders, in the DFT code, 2 runs (22 atoms): 468 to 715 s each on 8 vCPUs (AMD EPYC).", "search for the saddle point, with the learned potential OrbMol-v2 (37 atoms): 995 s on 4 vCPUs (AMD EPYC).", "PBE0-D3(BJ) saddle search and vibrations, in the DFT code (37 atoms): 1,797 s on 16 vCPUs (AMD EPYC)."]}